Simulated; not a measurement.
{"formula": "Sr6SbP3", "space_group": "P2_1/m", "property": "relaxed structure and formation energy", "method": {"name": "r²SCAN+rVV10", "program": "dft", "known_error": "On compounds with a large volume per atom in our tests, it missed measured formation enthalpies by 0.06 eV per atom and volumes by 1.7% on average. Its competing phases and elements may have used one too. Put on one zero, their energies agreed within 0.13 meV per atom in nine of ten, but about one magnetic run in fifty ended in another state."}, "notes": ["A learned potential took the relaxation's first steps, and DFT finished it. No distortion of lower symmetry was looked for, except any that an order of spins or orbitals brings, so the crystal may be unstable against one.", "The values with spin–orbit coupling rest on a further run, with no atom moved. All the others leave it out.", "The hull is built from a list of measured and predicted phases of these elements, in the same method. Most of those were relaxed by a learned potential and then loosely by DFT, which in a few left the potential's cell as it was.", "A label such as Sr1 counts that element's sites, in the structure's order.", "Our list of phases has no other structure of this formula, so none was compared.", "Without spin–orbit coupling, a narrow gap in r²SCAN+rVV10 of a compound of Sb, Te, Hg or Tl can be too wide as well as too narrow."], "structure": {"cell": {"a": 12.219, "b": 4.603, "c": 12.625, "beta": 106.86}, "sites": [["Sr", "2e", 0.0344, 0.25, 0.399], ["Sr", "2e", 0.099, 0.25, 0.941], ["Sr", "2e", 0.3787, 0.25, 0.5472], ["Sr", "2e", 0.5776, 0.25, 0.9104], ["Sr", "2e", 0.7015, 0.25, 0.2364], ["Sr", "2e", 0.7786, 0.25, 0.7253], ["Sb", "2e", 0.4396, 0.25, 0.3001], ["P", "2e", 0.0498, 0.25, 0.1693], ["P", "2e", 0.335, 0.25, 0.9165], ["P", "2e", 0.817, 0.25, 0.4886]], "relaxed_in": "r²SCAN+rVV10", "before_relaxation": {"source": "a guess, made by putting other elements into another crystal's structure, and relaxing or resizing it with learned potentials", "space_group": "P2_1/m", "cell": {"a": 12.315, "b": 4.617, "c": 12.672, "beta": 107.42}, "sites": [["Sr", "2e", 0.0354, 0.25, 0.3991], ["Sr", "2e", 0.1007, 0.25, 0.9426], ["Sr", "2e", 0.3807, 0.25, 0.5479], ["Sr", "2e", 0.5753, 0.25, 0.9099], ["Sr", "2e", 0.7032, 0.25, 0.2366], ["Sr", "2e", 0.7797, 0.25, 0.7265], ["Sb", "2e", 0.4385, 0.25, 0.2994], ["P", "2e", 0.0464, 0.25, 0.1692], ["P", "2e", 0.3351, 0.25, 0.9153], ["P", "2e", 0.8176, 0.25, 0.49]]}}, "values": {"formation_energy_eV_per_atom": -1.272, "energy_above_hull_meV_per_atom": 2, "cohesive_energy_eV_per_atom": 3.78, "band_gap_eV": 1.09, "gap_is_direct": true, "least_direct_gap_eV": 1.09, "density_g_per_cm3": 3.62, "volume_Å3_per_atom": 33.97, "magnetic_order": "none", "formation_energy_with_spin_orbit_eV_per_atom": -1.272, "band_gap_with_spin_orbit_eV": 1.06, "least_direct_gap_with_spin_orbit_eV": 1.06, "dimensions_of_bonding": 3, "is_polar": false, "nearest_neighbours_Å": {"Sr–P": 2.95, "Sr–Sb": 3.38}, "neighbours": {"Sr1 and Sr2": "4 P at 2.96 to 3.17 Å [SrP₄, with angles of 99 to 130°]", "Sr3": "2 P at 3.25 Å and 3 Sb (2 at 3.38 and 1 at 3.41 Å)", "Sr4": "3 P (1 at 2.99 and 2 at 3.14 Å) and 2 Sb at 3.48 Å [SrP₃, with angles of 94 and 97°]", "Sr5": "3 P (2 at 2.95 and 1 at 3.09 Å) and 1 Sb at 3.52 Å [SrP₃Sb, with angles of 86, 100, 102 and 128°]", "Sr6": "3 P (2 at 3.14 and 1 at 3.16 Å) and 2 Sb at 3.47 Å [SrP₃, with angles of 94 and 98°]", "Sb": "8 Sr at 3.38 to 3.52 Å", "P1": "6 Sr at 2.96 to 3.14 Å [PSr₆ octahedron, angles 79 to 105°]", "P2": "6 Sr (2 at 2.95, 2 at 2.99 and 2 at 3.14 Å) [PSr₆ octahedron, angles 81 to 102°]", "P3": "7 Sr at 3.02 to 3.25 Å"}, "shortest_distances_of_other_pairs_Å": {"Sr–Sr": 3.71}, "lowest_mixture_of_other_formulas": [{"formula": "Sr3P2", "space_group": "I-42d", "share_of_atoms": 0.5, "formation_energy_eV_per_atom": -1.271, "structure_is_from": "the Materials Project"}, {"formula": "Sr3SbP", "space_group": "Pnma", "share_of_atoms": 0.5, "formation_energy_eV_per_atom": -1.277, "structure_is_by_analogy": true}], "energy_above_that_mixture_meV_per_atom": 2}, "notes_on_the_results": {"notes": ["Through its 2 to 4 P, each Sr shares edges with 1 to 5 Sr, and corners with 9 to 14 Sr (Sr–P–Sr 76 to 176°). That count leaves out Sb.", "The formation energy is relative to fcc Sr (ferromagnetic in r²SCAN+rVV10, unlike the real metal; the moments lower that metal by about 8 meV per Sr atom), rhombohedral Sb and black P (measured enthalpies usually start from red P or else from white P, which lies higher).", "The relaxed crystal is itself among the listed phases, one built by analogy with a form of Ba₆SbP₃.", "No moments survive from a start with parallel spins.", "The band gap is direct, at Γ."]}, "run_times": {"relaxation_and_ground_state": ["The learned potential PET-MAD, first guess at the structure, which DFT may not use (20 atoms): 13 s on 4 vCPUs (AMD EPYC).", "r²SCAN+rVV10 single point, 2 runs (20 atoms): 13 s (16 k-points, spin-polarised) and 14 s (60 k-points) on 16 vCPUs (AMD EPYC).", "r²SCAN+rVV10 single point (20 atoms, 15 k-points): 14 s on 4 vCPUs (AMD EPYC).", "r²SCAN+rVV10 relaxation (20 atoms, 16 k-points, 5 steps): 12 s on 16 vCPUs (AMD EPYC).", "r²SCAN+rVV10 single point with band energies, 2 runs (20 atoms, 16 k-points): 9 s (bands at 5 k-points) and 20 s (bands at 55 k-points) on 16 vCPUs (AMD EPYC).", "r²SCAN+rVV10+SOC single point with band energies (20 atoms, 15 k-points, bands at 10 k-points): 23 s on 16 vCPUs (AMD EPYC).", "Together these used 26 vCPU-minutes."]}}